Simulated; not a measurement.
{"material": "amorphous Al₁O₀.₆N₀.₆ on Si", "family": "amorphous insulators on silicon, germanium and other cubic channels", "design": {"channel": "Si", "host": "Al", "guest": null, "share": 0.1, "nitrogen": 0.5}, "what": "one periodic stack of amorphous Al₁O₀.₆N₀.₆ and Si(001), with two interfaces", "formula": "Al71N49O49Si88", "method": "A stack is periodic, with two abrupt interfaces on Si(001), and has no native oxide, interlayer, hydrogen or fixed charge. The insulator has just enough extra anions to take the electrons of the faces' cut bonds. The insulator was melted and quenched between the faces by the learned potential PET-MAD, with every mass set to 25 u, under restraints that keep the channel whole, its back bonds free of anions, the anions apart and the film unpolarised. Then r²SCAN relaxed it for up to about eight steps at one k-point, with the channel's inner planes held, and lined up the two sides by the potentials at their atoms. The insulator's edges are medians over 6 cells of the glass alone, which PET-MAD quenched and r²SCAN relaxed. They are from PBE0 with 1/ε∞ of exact exchange, in one snapshot of PET-MAD's zero-point and 300 K vibrations. The channel's edges are HSE06's at r²SCAN's lattice, with the valence edge raised as spin–orbit coupling raises r²SCAN's. The code is our DFT code, but for the channel's lattice and spin–orbit shift and the glass's ε∞, which are VASP's.", "check_against_measurements": {"summary": "This method failed its check, against internal photoemission from one group on 12 channels and photoemission from seven groups on silicon. Between channels, a change in the insulator's conduction edge over the channel's valence edge was 0.68 eV off (root mean square), where 0.5 was allowed and predicting no change gives 0.70. A change of insulator was 0.69 eV off for electrons, against 0.64, and 0.87 for holes, against 0.92. Without silica, both were about twice as far off as predicting no change. Against internal photoemission, the conduction edges of insulators other than silica lay 0.5 eV too low on silicon, on average, and 0.5 eV too high on germanium. Barriers for holes were 0.7 eV too high on average, and Al₂O₃'s and HfO₂'s on silicon 0.9 to 2.3 eV too high. Nine of the alloy channels weren't compared, SiGe among them. The channel's gap, which the barrier for electrons subtracts, is unchecked, as are the density, the permittivity and the bonds.", "properties": {}}, "caveats": ["The potential feels no long-range field, and it sets where the ions near the interface end up, and so the interface's dipole. Melting eight pairs again in r²SCAN moved their mean barriers by up to 0.7 eV, and the standard errors leave that out.", "A stack has a gap if r²SCAN gives it over 0.3 eV at its one k-point. The others are averaged in, and the mean is unsound if they are the majority.", "By our own rule, a cell is partly crystallised if its cations' strongest Bragg peak is over half a perfect crystal's. Glassy ones have 0.15 to 0.4 of it, and some lie between.", "The hybrid's gaps of these glasses can miss those of real films by about 2 eV either way. Silica's is 9.9 eV against a measured 8.9 (Afanas'ev and Stesmans, 2000)."], "why_null": "On silicon, melts by this potential put the conduction edges of Al₂O₃, AlN and ZrO₂ 0.9 to 1.7 eV below those from internal photoemission, so such melts' barriers are left null where the cations are mostly Al or mostly Zr.", "against_photoemission": "This very pair wasn't compared. In the check's Al₂O₃ on Si, the insulator's conduction edge over the channel's valence edge is 1.37 eV below the median of 4 series of measurements (whose values span 0.6 eV), and the barrier for holes is 1.87 eV above the median of 6 series of measurements (whose values span 1.0 eV). In the check's AlN on Si, the insulator's conduction edge over the channel's valence edge is 1.70 eV below one group's measured value, and the barrier for holes is 0.53 eV below what follows from that group's gap of the insulator. Nitrogen moves the valence edge, and this design may miss by another amount.", "this_stack": {"electron_barrier_ev": null, "hole_barrier_ev": null, "r2scan_gap_at_one_k_point_ev": 0.159}, "mean_of_all_stacks": {"electron_barrier_ev": null, "hole_barrier_ev": null, "percent_with_a_gap": 70.0}, "partly_crystallised": false, "strongest_bragg_peak_of_the_cations": 0.177, "mean_atom_of_the_channel_faces": {"bonds_to_insulator_anions": 2.0, "bonds_to_insulator_cations": 0.438, "bonds_along_the_face": 0.0, "share_with_under_four_bonds": 0.0}, "largest_force_left_ev_angstrom": 0.026, "quench_ps": 13.8, "structure_from_learned_potential": {"lattice_angstrom": [[10.88, 0.0, 0.0], [0.0, 10.88, 0.0], [0.0, 0.0, 31.735]], "sites_fractional": [["Si", 0.0125, 0.0547, 0.4318], ["Si", 0.2277, 0.264, 0.4268], ["Si", 0.0245, 0.5477, 0.4392], ["Si", 0.2339, 0.7294, 0.4203], ["Si", 0.5123, 0.0403, 0.433], ["Si", 0.7296, 0.2346, 0.4301], ["Si", 0.5035, 0.5565, 0.4384], ["Si", 0.7301, 0.7361, 0.4219], ["Si", 0.1107, 0.3953, 0.3871], ["Si", 0.3727, 0.142, 0.3876], ["Si", 0.1108, 0.8844, 0.3893], ["Si", 0.3719, 0.6175, 0.381], ["Si", 0.6171, 0.39, 0.3935], ["Si", 0.8679, 0.1338, 0.3833], ["Si", 0.6171, 0.8891, 0.3866], ["Si", 0.8796, 0.6253, 0.3864], ["Si", 0.9985, 0.2572, 0.3432], ["Si", 0.2501, 0.0027, 0.346], ["Si", 0.9988, 0.755, 0.3434], ["Si", 0.2457, 0.4956, 0.3412], ["Si", 0.5036, 0.2603, 0.3452], ["Si", 0.7495, 0.0008, 0.3424], ["Si", 0.4997, 0.7534, 0.3432], ["Si", 0.7503, 0.496, 0.3455], ["Si", 0.125, 0.125, 0.3], ["Si", 0.375, 0.375, 0.3], ["Si", 0.125, 0.625, 0.3], ["Si", 0.375, 0.875, 0.3], ["Si", 0.625, 0.125, 0.3], ["Si", 0.875, 0.375, 0.3], ["Si", 0.625, 0.625, 0.3], ["Si", 0.875, 0.875, 0.3], ["Si", 0.0, 0.0, 0.2571], ["Si", 0.25, 0.25, 0.2571], ["Si", 0.0, 0.5, 0.2571], ["Si", 0.25, 0.75, 0.2571], ["Si", 0.5, 0.0, 0.2571], ["Si", 0.75, 0.25, 0.2571], ["Si", 0.5, 0.5, 0.2571], ["Si", 0.75, 0.75, 0.2571], ["Si", 0.125, 0.375, 0.2143], ["Si", 0.375, 0.125, 0.2143], ["Si", 0.125, 0.875, 0.2143], ["Si", 0.375, 0.625, 0.2143], ["Si", 0.625, 0.375, 0.2143], ["Si", 0.875, 0.125, 0.2143], ["Si", 0.625, 0.875, 0.2143], ["Si", 0.875, 0.625, 0.2143], ["Si", 0.0, 0.25, 0.1714], ["Si", 0.25, 0.0, 0.1714], ["Si", 0.0, 0.75, 0.1714], ["Si", 0.25, 0.5, 0.1714], ["Si", 0.5, 0.25, 0.1714], ["Si", 0.75, 0.0, 0.1714], ["Si", 0.5, 0.75, 0.1714], ["Si", 0.75, 0.5, 0.1714], ["Si", 0.125, 0.125, 0.1286], ["Si", 0.375, 0.375, 0.1286], ["Si", 0.125, 0.625, 0.1286], ["Si", 0.375, 0.875, 0.1286], ["Si", 0.625, 0.125, 0.1286], ["Si", 0.875, 0.375, 0.1286], ["Si", 0.625, 0.625, 0.1286], ["Si", 0.875, 0.875, 0.1286], ["Si", 0.9918, 0.0075, 0.0868], ["Si", 0.2483, 0.2507, 0.0832], ["Si", 0.0079, 0.4944, 0.0811], ["Si", 0.257, 0.7414, 0.086], ["Si", 0.5051, 0.9968, 0.0824], ["Si", 0.7559, 0.2436, 0.0858], ["Si", 0.4999, 0.4997, 0.087], ["Si", 0.7535, 0.749, 0.0859], ["Si", 0.1326, 0.3666, 0.0316], ["Si", 0.3784, 0.1268, 0.0407], ["Si", 0.125, 0.8771, 0.0526], ["Si", 0.3758, 0.6111, 0.0404], ["Si", 0.6389, 0.3822, 0.0484], ["Si", 0.8687, 0.1201, 0.0375], ["Si", 0.6387, 0.8695, 0.0385], ["Si", 0.881, 0.6305, 0.0427], ["Si", 0.0066, 0.2179, 0.9882], ["Si", 0.2129, 0.0165, 0.0073], ["Si", 0.0043, 0.7726, 0.0048], ["Si", 0.3006, 0.4558, 0.9865], ["Si", 0.5109, 0.2711, 0.0052], ["Si", 0.7888, 0.9521, 0.9883], ["Si", 0.5299, 0.7168, 0.0029], ["Si", 0.7427, 0.5172, 0.001], ["O", 0.4707, 0.8192, 0.6902], ["N", 0.127, 0.3613, 0.8675], ["Al", 0.2673, 0.3511, 0.9052], ["Al", 0.3813, 0.0931, 0.5233], ["N", 0.6035, 0.6742, 0.4478], ["O", 0.4514, 0.5206, 0.5779], ["N", 0.7625, 0.0048, 0.9361], ["O", 0.6606, 0.922, 0.5253], ["N", 0.9262, 0.2062, 0.936], ["N", 0.6509, 0.5433, 0.8189], ["Al", 0.6458, 0.1606, 0.8428], ["O", 0.6054, 0.4194, 0.7257], ["Al", 0.0823, 0.474, 0.6489], ["Al", 0.2897, 0.5577, 0.5881], ["Al", 0.999, 0.4483, 0.7451], ["N", 0.4238, 0.3381, 0.8771], ["Al", 0.9135, 0.8768, 0.488], ["Al", 0.6407, 0.7787, 0.4947], ["N", 0.1219, 0.1574, 0.4447], ["O", 0.8205, 0.2847, 0.4671], ["N", 0.9402, 0.0349, 0.4808], ["O", 0.2439, 0.167, 0.8133], ["Al", 0.9876, 0.707, 0.6963], ["Al", 0.4659, 0.9375, 0.8549], ["O", 0.1216, 0.3622, 0.7717], ["N", 0.1809, 0.548, 0.5414], ["N", 0.8173, 0.9189, 0.5987], ["O", 0.2646, 0.9404, 0.9652], ["Al", 0.3319, 0.6957, 0.859], ["O", 0.2484, 0.7392, 0.9049], ["Al", 0.4723, 0.7162, 0.6433], ["Al", 0.2737, 0.4942, 0.491], ["O", 0.2104, 0.9063, 0.6714], ["O", 0.6503, 0.2183, 0.8937], ["O", 0.9941, 0.8334, 0.7325], ["N", 0.1433, 0.184, 0.6285], ["Al", 0.8307, 0.4571, 0.6044], ["Al", 0.4089, 0.8379, 0.5752], ["N", 0.0226, 0.6112, 0.892], ["O", 0.7585, 0.6539, 0.8888], ["N", 0.4074, 0.636, 0.7537], ["N", 0.8472, 0.4025, 0.8677], ["O", 0.8888, 0.1854, 0.6139], ["Al", 0.9023, 0.081, 0.8105], ["Al", 0.4037, 0.8011, 0.7742], ["O", 0.8751, 0.5363, 0.5576], ["O", 0.3763, 0.9655, 0.9003], ["Al", 0.5378, 0.4388, 0.6194], ["O", 0.8428, 0.072, 0.7573], ["Al", 0.8444, 0.643, 0.5161], ["N", 0.4257, 0.3632, 0.9717], ["N", 0.3237, 0.7167, 0.6125], ["N", 0.5555, 0.1643, 0.734], ["N", 0.4381, 0.5331, 0.4871], ["N", 0.0407, 0.9826, 0.7998], ["O", 0.865, 0.6912, 0.8052], ["Al", 0.2373, 0.0461, 0.9203], ["N", 0.4511, 0.9996, 0.4823], ["N", 0.8374, 0.4491, 0.7623], ["Al", 0.9612, 0.8616, 0.576], ["Al", 0.5307, 0.313, 0.9233], ["O", 0.5563, 0.8905, 0.7673], ["Al", 0.8377, 0.9156, 0.6587], ["Al", 0.3888, 0.2371, 0.8319], ["Al", 0.1197, 0.2724, 0.8199], ["N", 0.8026, 0.7713, 0.4691], ["Al", 0.3485, 0.8355, 0.9349], ["Al", 0.7524, 0.6038, 0.7764], ["O", 0.9731, 0.2108, 0.8321], ["N", 0.6828, 0.6764, 0.5403], ["O", 0.344, 0.8056, 0.4419], ["N", 0.6253, 0.6034, 0.982], ["Al", 0.1982, 0.0383, 0.7809], ["O", 0.7632, 0.1383, 0.5379], ["Al", 0.7664, 0.3965, 0.7112], ["Al", 0.1569, 0.2703, 0.7239], ["N", 0.4479, 0.2813, 0.6318], ["Al", 0.1415, 0.2228, 0.4984], ["Al", 0.1431, 0.6316, 0.9315], ["O", 0.8992, 0.8574, 0.8698], ["O", 0.1168, 0.1177, 0.7378], ["N", 0.6799, 0.6755, 0.7287], ["Al", 0.7771, 0.494, 0.9083], ["Al", 0.7752, 0.0902, 0.5902], ["Al", 0.2745, 0.2923, 0.6407], ["Al", 0.6247, 0.6878, 0.8567], ["N", 0.6332, 0.1276, 0.4529], ["N", 0.4955, 0.0937, 0.8262], ["O", 0.6122, 0.2248, 0.9672], ["Al", 0.5226, 0.599, 0.5326], ["N", 0.5563, 0.8298, 0.6106], ["Al", 0.1181, 0.5239, 0.8584], ["O", 0.0261, 0.611, 0.7409], ["Al", 0.1074, 0.0241, 0.6462], ["Al", 0.7197, 0.1072, 0.72], ["N", 0.478, 0.6239, 0.8761], ["N", 0.6952, 0.957, 0.6891], ["Al", 0.3498, 0.9355, 0.697], ["Al", 0.6244, 0.0815, 0.5093], ["O", 0.0946, 0.9829, 0.8972], ["Al", 0.5568, 0.3126, 0.7656], ["Al", 0.7708, 0.4086, 0.8183], ["Al", 0.9656, 0.298, 0.8846], ["O", 0.2586, 0.1966, 0.9152], ["Al", 0.6214, 0.8339, 0.7217], ["O", 0.4696, 0.7652, 0.5263], ["O", 0.8138, 0.457, 0.9604], ["Al", 0.453, 0.2, 0.6866], ["O", 0.1052, 0.6966, 0.9784], ["Al", 0.3496, 0.5161, 0.7875], ["N", 0.9736, 0.7687, 0.5292], ["N", 0.9264, 0.8808, 0.9754], ["N", 0.3755, 0.0077, 0.5776], ["Al", 0.3674, 0.8532, 0.4916], ["Al", 0.1366, 0.7057, 0.5161], ["O", 0.6259, 0.0877, 0.6136], ["Al", 0.2111, 0.9726, 0.5604], ["Al", 0.7579, 0.9326, 0.8832], ["O", 0.2186, 0.111, 0.5288], ["N", 0.1571, 0.6329, 0.458], ["O", 0.3014, 0.2638, 0.6981], ["N", 0.4677, 0.7487, 0.9552], ["O", 0.2392, 0.4523, 0.6306], ["O", 0.8137, 0.4986, 0.6677], ["O", 0.2556, 0.5674, 0.8302], ["N", 0.0362, 0.3595, 0.6941], ["Al", 0.9039, 0.6926, 0.8648], ["N", 0.1028, 0.0935, 0.9777], ["Al", 0.0053, 0.7408, 0.78], ["Al", 0.0271, 0.2525, 0.5907], ["O", 0.5126, 0.1777, 0.54], ["Al", 0.0171, 0.4577, 0.543], ["N", 0.2401, 0.4919, 0.9382], ["O", 0.6745, 0.2791, 0.805], ["Al", 0.7249, 0.6329, 0.6739], ["O", 0.6835, 0.4015, 0.6028], ["Al", 0.9855, 0.0153, 0.9415], ["Al", 0.483, 0.1472, 0.5945], ["N", 0.2386, 0.8371, 0.5279], ["N", 0.0997, 0.9102, 0.6018], ["O", 0.7723, 0.0552, 0.8436], ["O", 0.9563, 0.5294, 0.4864], ["N", 0.9601, 0.03, 0.6778], ["O", 0.7917, 0.2403, 0.6952], ["N", 0.2481, 0.3359, 0.4756], ["Al", 0.5199, 0.4693, 0.8556], ["Al", 0.683, 0.8263, 0.5724], ["N", 0.5564, 0.5785, 0.66], ["N", 0.4196, 0.3666, 0.7923], ["O", 0.61, 0.4589, 0.9093], ["N", 0.9964, 0.4134, 0.6056], ["N", 0.0132, 0.276, 0.5326], ["Al", 0.9385, 0.2078, 0.6685], ["Al", 0.5335, 0.5737, 0.7208], ["Al", 0.5726, 0.9637, 0.6467], ["Al", 0.0544, 0.8947, 0.8508], ["Al", 0.7476, 0.1737, 0.937], ["Al", 0.4842, 0.0406, 0.7703], ["O", 0.8513, 0.7472, 0.6668], ["O", 0.0896, 0.6552, 0.6562], ["O", 0.0911, 0.7537, 0.8253], ["O", 0.4375, 0.0449, 0.6676], ["Al", 0.8862, 0.1873, 0.5041], ["N", 0.3327, 0.9655, 0.7529], ["Al", 0.1829, 0.7837, 0.6333], ["N", 0.3699, 0.8272, 0.8278], ["Al", 0.987, 0.0022, 0.7364], ["Al", 0.5283, 0.6036, 0.9332], ["O", 0.6209, 0.8573, 0.8633]]}, "structure_after_r2scan": {"lattice_angstrom": [[10.88, 0.0, 0.0], [0.0, 10.88, 0.0], [0.0, 0.0, 31.735]], "sites_fractional": [["Si", 0.0135, 0.0489, 0.4321], ["Si", 0.2304, 0.2564, 0.4268], ["Si", 0.0272, 0.5407, 0.4387], ["Si", 0.2339, 0.7248, 0.42], ["Si", 0.5169, 0.0345, 0.4325], ["Si", 0.7318, 0.2318, 0.4302], ["Si", 0.5062, 0.5489, 0.4372], ["Si", 0.7324, 0.7305, 0.4216], ["Si", 0.1143, 0.3899, 0.3876], ["Si", 0.3754, 0.137, 0.3881], ["Si", 0.109, 0.8786, 0.3906], ["Si", 0.3728, 0.6153, 0.3811], ["Si", 0.6184, 0.3874, 0.3945], ["Si", 0.8694, 0.1314, 0.3839], ["Si", 0.6203, 0.8846, 0.3871], ["Si", 0.8815, 0.6208, 0.3864], ["Si", 0.9986, 0.2554, 0.343], ["Si", 0.249, 0.0006, 0.3462], ["Si", 0.9983, 0.753, 0.3433], ["Si", 0.2456, 0.4951, 0.3409], ["Si", 0.5037, 0.2586, 0.3451], ["Si", 0.7496, 0.9999, 0.3423], ["Si", 0.5, 0.7523, 0.343], ["Si", 0.7496, 0.4937, 0.3452], ["Si", 0.125, 0.125, 0.3], ["Si", 0.375, 0.375, 0.3], ["Si", 0.125, 0.625, 0.3], ["Si", 0.375, 0.875, 0.3], ["Si", 0.625, 0.125, 0.3], ["Si", 0.875, 0.375, 0.3], ["Si", 0.625, 0.625, 0.3], ["Si", 0.875, 0.875, 0.3], ["Si", 0.0, 0.0, 0.2571], ["Si", 0.25, 0.25, 0.2571], ["Si", 0.0, 0.5, 0.2571], ["Si", 0.25, 0.75, 0.2571], ["Si", 0.5, 0.0, 0.2571], ["Si", 0.75, 0.25, 0.2571], ["Si", 0.5, 0.5, 0.2571], ["Si", 0.75, 0.75, 0.2571], ["Si", 0.125, 0.375, 0.2143], ["Si", 0.375, 0.125, 0.2143], ["Si", 0.125, 0.875, 0.2143], ["Si", 0.375, 0.625, 0.2143], ["Si", 0.625, 0.375, 0.2143], ["Si", 0.875, 0.125, 0.2143], ["Si", 0.625, 0.875, 0.2143], ["Si", 0.875, 0.625, 0.2143], ["Si", 0.0, 0.25, 0.1714], ["Si", 0.25, 0.0, 0.1714], ["Si", 0.0, 0.75, 0.1714], ["Si", 0.25, 0.5, 0.1714], ["Si", 0.5, 0.25, 0.1714], ["Si", 0.75, 0.0, 0.1714], ["Si", 0.5, 0.75, 0.1714], ["Si", 0.75, 0.5, 0.1714], ["Si", 0.125, 0.125, 0.1286], ["Si", 0.375, 0.375, 0.1286], ["Si", 0.125, 0.625, 0.1286], ["Si", 0.375, 0.875, 0.1286], ["Si", 0.625, 0.125, 0.1286], ["Si", 0.875, 0.375, 0.1286], ["Si", 0.625, 0.625, 0.1286], ["Si", 0.875, 0.875, 0.1286], ["Si", 0.9922, 0.0067, 0.0871], ["Si", 0.2493, 0.2502, 0.0828], ["Si", 0.009, 0.4939, 0.0816], ["Si", 0.2584, 0.74, 0.0862], ["Si", 0.5056, 0.9967, 0.0827], ["Si", 0.7547, 0.2429, 0.0853], ["Si", 0.4993, 0.499, 0.0869], ["Si", 0.754, 0.748, 0.0863], ["Si", 0.1325, 0.3669, 0.0305], ["Si", 0.3784, 0.1247, 0.0404], ["Si", 0.1261, 0.8761, 0.0534], ["Si", 0.3756, 0.6104, 0.0393], ["Si", 0.6362, 0.38, 0.0475], ["Si", 0.8675, 0.117, 0.0366], ["Si", 0.638, 0.868, 0.0389], ["Si", 0.8819, 0.6287, 0.0436], ["Si", 0.0087, 0.2126, 0.9888], ["Si", 0.215, 0.0129, 0.0078], ["Si", 0.0052, 0.7709, 0.0067], ["Si", 0.2956, 0.458, 0.9848], ["Si", 0.5049, 0.2708, 0.0045], ["Si", 0.7895, 0.9474, 0.9892], ["Si", 0.5332, 0.7128, 0.0039], ["Si", 0.7465, 0.5134, 0.0022], ["O", 0.4717, 0.8055, 0.6903], ["N", 0.1327, 0.3358, 0.8714], ["Al", 0.2823, 0.3345, 0.9092], ["Al", 0.3839, 0.087, 0.5227], ["N", 0.607, 0.6667, 0.4481], ["O", 0.4551, 0.5107, 0.5776], ["N", 0.7631, 0.9971, 0.9364], ["O", 0.6624, 0.9134, 0.526], ["N", 0.9261, 0.197, 0.9368], ["N", 0.6525, 0.5334, 0.8197], ["Al", 0.6472, 0.1501, 0.8433], ["O", 0.6057, 0.4066, 0.7262], ["Al", 0.0847, 0.4606, 0.6491], ["Al", 0.2931, 0.5461, 0.5874], ["Al", 0.9998, 0.4352, 0.7459], ["N", 0.4314, 0.3327, 0.8758], ["Al", 0.9223, 0.8678, 0.4854], ["Al", 0.6458, 0.7705, 0.4943], ["N", 0.1253, 0.1492, 0.4448], ["O", 0.8216, 0.2802, 0.4681], ["N", 0.9438, 0.0285, 0.4823], ["O", 0.2444, 0.1544, 0.8137], ["Al", 0.9901, 0.6954, 0.6966], ["Al", 0.4676, 0.9262, 0.8558], ["O", 0.1194, 0.3471, 0.7729], ["N", 0.1835, 0.5387, 0.5416], ["N", 0.8198, 0.9075, 0.5987], ["O", 0.2662, 0.9324, 0.9663], ["Al", 0.3361, 0.685, 0.8609], ["O", 0.2497, 0.7337, 0.9057], ["Al", 0.4735, 0.7034, 0.6427], ["Al", 0.276, 0.4864, 0.4891], ["O", 0.2124, 0.8931, 0.6718], ["O", 0.6525, 0.2078, 0.8939], ["O", 0.9973, 0.8208, 0.7332], ["N", 0.1438, 0.173, 0.6288], ["Al", 0.8347, 0.4474, 0.6037], ["Al", 0.4064, 0.8258, 0.5738], ["N", 0.0264, 0.599, 0.8922], ["O", 0.7654, 0.6455, 0.8882], ["N", 0.4071, 0.6207, 0.7546], ["N", 0.8492, 0.3932, 0.8686], ["O", 0.8909, 0.1719, 0.614], ["Al", 0.9019, 0.0716, 0.8104], ["Al", 0.4062, 0.7866, 0.7746], ["O", 0.8815, 0.5323, 0.5585], ["O", 0.376, 0.9526, 0.9002], ["Al", 0.5407, 0.4276, 0.6187], ["O", 0.8433, 0.0587, 0.7572], ["Al", 0.8499, 0.6359, 0.5153], ["N", 0.4189, 0.3604, 0.9689], ["N", 0.3252, 0.7043, 0.6126], ["N", 0.5584, 0.1511, 0.7343], ["N", 0.4404, 0.5243, 0.4863], ["N", 0.0429, 0.9784, 0.7994], ["O", 0.867, 0.6783, 0.8045], ["Al", 0.2371, 0.0359, 0.9217], ["N", 0.457, 0.993, 0.4828], ["N", 0.8374, 0.4369, 0.7627], ["Al", 0.9637, 0.8537, 0.5747], ["Al", 0.5354, 0.3047, 0.9226], ["O", 0.5581, 0.8778, 0.767], ["Al", 0.84, 0.9048, 0.6587], ["Al", 0.3889, 0.2258, 0.8327], ["Al", 0.1195, 0.2589, 0.8216], ["N", 0.8065, 0.7637, 0.4693], ["Al", 0.3503, 0.8281, 0.9364], ["Al", 0.7529, 0.5915, 0.7766], ["O", 0.9699, 0.2022, 0.8321], ["N", 0.6878, 0.6668, 0.54], ["O", 0.3417, 0.8013, 0.4428], ["N", 0.6302, 0.601, 0.983], ["Al", 0.2005, 0.0277, 0.7806], ["O", 0.7638, 0.13, 0.538], ["Al", 0.7669, 0.3844, 0.7116], ["Al", 0.1608, 0.2591, 0.725], ["N", 0.4508, 0.2695, 0.6319], ["Al", 0.1428, 0.2133, 0.4982], ["Al", 0.1398, 0.6343, 0.9326], ["O", 0.901, 0.848, 0.8689], ["O", 0.1221, 0.1049, 0.7364], ["N", 0.6795, 0.6626, 0.7287], ["Al", 0.7845, 0.4884, 0.9096], ["Al", 0.7767, 0.079, 0.5896], ["Al", 0.2768, 0.2795, 0.6405], ["Al", 0.6296, 0.6806, 0.8578], ["N", 0.6362, 0.1228, 0.4529], ["N", 0.497, 0.0822, 0.8265], ["O", 0.6083, 0.2203, 0.9671], ["Al", 0.5278, 0.5885, 0.5309], ["N", 0.557, 0.8178, 0.6106], ["Al", 0.1404, 0.4994, 0.871], ["O", 0.0279, 0.5978, 0.7407], ["Al", 0.1096, 0.0128, 0.6467], ["Al", 0.7218, 0.0945, 0.7198], ["N", 0.4841, 0.6169, 0.8782], ["N", 0.6963, 0.9447, 0.6887], ["Al", 0.3517, 0.9226, 0.6974], ["Al", 0.6256, 0.0723, 0.5084], ["O", 0.0942, 0.9777, 0.8971], ["Al", 0.5556, 0.3001, 0.766], ["Al", 0.7738, 0.3971, 0.8191], ["Al", 0.966, 0.2868, 0.8859], ["O", 0.286, 0.179, 0.9144], ["Al", 0.6222, 0.8215, 0.7214], ["O", 0.4756, 0.7548, 0.5261], ["O", 0.8194, 0.4537, 0.9617], ["Al", 0.4556, 0.1881, 0.6867], ["O", 0.1058, 0.6933, 0.9801], ["Al", 0.3498, 0.5009, 0.7896], ["N", 0.9808, 0.7616, 0.5282], ["N", 0.9275, 0.8772, 0.9763], ["N", 0.3806, 0.9991, 0.5778], ["Al", 0.375, 0.8453, 0.4915], ["Al", 0.1438, 0.6975, 0.516], ["O", 0.6285, 0.0764, 0.614], ["Al", 0.216, 0.9651, 0.561], ["Al", 0.7612, 0.9233, 0.8842], ["O", 0.2211, 0.1026, 0.5295], ["N", 0.1608, 0.6255, 0.4584], ["O", 0.3038, 0.252, 0.6978], ["N", 0.47, 0.7418, 0.9561], ["O", 0.2416, 0.4397, 0.6303], ["O", 0.815, 0.4868, 0.6688], ["O", 0.2614, 0.552, 0.8342], ["N", 0.0402, 0.3479, 0.6947], ["Al", 0.9122, 0.6821, 0.8636], ["N", 0.1092, 0.0913, 0.9763], ["Al", 0.0072, 0.7247, 0.78], ["Al", 0.0281, 0.2419, 0.5903], ["O", 0.5146, 0.1705, 0.5403], ["Al", 0.0202, 0.4499, 0.5418], ["N", 0.235, 0.4874, 0.9337], ["O", 0.6732, 0.2699, 0.8056], ["Al", 0.7254, 0.6204, 0.6738], ["O", 0.6874, 0.3932, 0.6027], ["Al", 0.985, 0.0117, 0.9428], ["Al", 0.4863, 0.1368, 0.594], ["N", 0.2504, 0.8266, 0.5306], ["N", 0.1019, 0.9003, 0.6017], ["O", 0.7729, 0.0445, 0.8434], ["O", 0.9598, 0.5213, 0.4869], ["N", 0.962, 0.0182, 0.6783], ["O", 0.7951, 0.2284, 0.6956], ["N", 0.2506, 0.3263, 0.4764], ["Al", 0.5301, 0.4643, 0.8587], ["Al", 0.6833, 0.8153, 0.5719], ["N", 0.5575, 0.5657, 0.6603], ["N", 0.4126, 0.3475, 0.7897], ["O", 0.6167, 0.4509, 0.9108], ["N", 0.9975, 0.4009, 0.6061], ["N", 0.015, 0.2684, 0.5327], ["Al", 0.9426, 0.197, 0.6684], ["Al", 0.5333, 0.561, 0.721], ["Al", 0.5734, 0.9518, 0.6461], ["Al", 0.0544, 0.8896, 0.8506], ["Al", 0.7472, 0.1652, 0.9386], ["Al", 0.4862, 0.0273, 0.7709], ["O", 0.8528, 0.7358, 0.6675], ["O", 0.0911, 0.6437, 0.6562], ["O", 0.0887, 0.7493, 0.8252], ["O", 0.4399, 0.0322, 0.6684], ["Al", 0.8863, 0.1802, 0.5039], ["N", 0.3348, 0.9523, 0.7535], ["Al", 0.1847, 0.7721, 0.633], ["N", 0.3766, 0.8128, 0.8282], ["Al", 0.9903, 0.9903, 0.7372], ["Al", 0.5326, 0.5971, 0.9352], ["O", 0.6241, 0.8485, 0.8638]]}, "definitions": "The barrier for holes is the channel's valence edge less the insulator's, and that for electrons is the insulator's conduction edge less the channel's. By our own rule, the glass's valence edge passes over one filled level for every 20 anions, which in oxides usually puts it 0.2 to 0.7 eV under the highest, and with nitrogen can put it further. Its conduction edge passes over up to as many empty levels that are spread over fewer than ten atoms.", "run_times": ["r²SCAN and HSE06 on the channel's crystal in our DFT code (8 atoms): 26 s on 16 vCPUs (Intel Xeon).", "melt, quench and vibrations of the glass with PET-MAD, 6 runs (132 atoms): 2,852 to 2,933 s each on 4 vCPUs (AMD EPYC).", "r²SCAN relaxation of the glass in our DFT code, 6 runs (132 atoms): 133 to 817 s each on 16 vCPUs (AMD EPYC, Intel Xeon).", "levels of the glass in our DFT code, once with HSE06 and twice with dielectric-dependent PBE0, 6 runs (132 atoms): 118 to 254 s each on 16 vCPUs (AMD EPYC, Intel Xeon).", "melt and quench of the insulator on the channel with PET-MAD, 10 runs (257 atoms): 627 to 2,092 s each on 16 vCPUs (AMD EPYC, Intel Xeon).", "r²SCAN relaxation of the stack in our DFT code, 10 runs (257 atoms): 96 to 181 s each on 16 vCPUs (AMD EPYC, Intel Xeon)."]}